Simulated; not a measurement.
{"material": "amorphous Ge₄₀S₆₀", "nominal_atomic_percent": {"Ge": 40.0, "S": 60.0}, "how_its_cells_were_made": "A learned potential (a NEP) cooled 6 melts of about 100 atoms (starting temperature 1200 K) at 0.7 K/ps, under 0.3 GPa, and another, PET-MAD, annealed them. VASP, in r²SCAN+rVV10 without spin, then relaxed each glass's atoms and volume at 0 K. The melts were cooled under a load, which was chosen to bring six trial glasses near their measured densities. So fast a quench leaves more disorder than a real glass has, and the composition may really crystallise or unmix.", "cell": "Number 4 of 6. One cell's values scatter about the glass's.", "atoms_in_the_cell": {"Ge": 40, "S": 60}, "structure": {"method": "A learned potential's quench, last relaxed in r²SCAN+rVV10 by our DFT code.", "cubic_cell_side_angstrom": 13.591, "positions_angstrom": {"Ge": [[3.27, 0.79, 7.95], [0.09, 4.58, 4.25], [6.72, 11.21, 6.4], [5.73, 6.64, 0.53], [3.45, 6.02, 1.45], [8.24, 0.02, 10.68], [12.54, 7.41, 2.82], [10.47, 3.66, 1.32], [5.41, 0.74, 6.57], [12.92, 1.36, 4.63], [9.07, 7.56, 1.31], [12.93, 11.78, 5.84], [12.33, 6.59, 10.16], [2.03, 8.89, 3.36], [3.56, 6.59, 5.27], [1.59, 2.79, 11.08], [13.03, 10.82, 2.43], [9.6, 2.88, 10.04], [1.26, 6.36, 0.17], [11.93, 0.83, 7.99], [8.84, 12.8, 0.42], [12.89, 9.87, 8.91], [4.39, 4.86, 11.5], [10.92, 0.2, 1.65], [4.17, 7.44, 9.52], [2.92, 4.57, 7.98], [0.13, 13.3, 9.38], [9.35, 9.35, 7.54], [2.12, 12.13, 8.31], [5.38, 3.87, 5.62], [4.19, 12.23, 10.97], [12.23, 4.67, 11.79], [9.83, 6.23, 8.73], [11.0, 4.43, 3.68], [6.67, 9.84, 9.58], [7.82, 2.73, 3.38], [5.58, 8.88, 12.77], [5.69, 0.06, 4.2], [8.01, 10.56, 1.03], [5.21, 12.69, 0.84]], "S": [[3.71, 8.75, 4.82], [9.76, 1.1, 8.65], [4.83, 5.01, 9.18], [8.55, 7.3, 7.27], [0.8, 0.7, 11.31], [2.87, 5.32, 3.58], [0.35, 7.95, 4.48], [5.52, 11.42, 4.57], [3.12, 6.66, 11.57], [12.72, 12.52, 1.06], [9.87, 12.62, 12.08], [8.81, 10.42, 9.4], [7.97, 9.02, 12.98], [3.26, 3.26, 6.19], [0.53, 3.92, 12.75], [12.53, 8.97, 1.25], [0.78, 13.32, 5.23], [6.23, 11.32, 11.22], [11.21, 12.55, 6.95], [9.14, 9.59, 2.58], [10.61, 6.78, 3.71], [1.62, 11.02, 2.93], [0.27, 8.24, 10.12], [4.22, 0.23, 2.5], [11.55, 9.07, 7.32], [8.3, 3.05, 1.25], [7.11, 13.1, 7.41], [6.63, 2.63, 6.92], [6.87, 0.3, 13.55], [5.63, 3.33, 3.49], [2.72, 10.81, 10.08], [0.82, 10.46, 7.21], [4.59, 0.48, 9.85], [10.64, 5.24, 13.22], [1.15, 3.79, 9.1], [9.1, 3.84, 4.82], [13.39, 5.52, 1.98], [7.82, 0.47, 3.65], [11.8, 10.7, 4.27], [5.51, 9.81, 7.7], [6.25, 4.88, 12.65], [12.47, 11.57, 10.26], [2.69, 8.25, 1.35], [3.61, 2.85, 11.97], [7.13, 6.6, 2.22], [8.48, 4.54, 9.08], [11.76, 2.9, 10.51], [5.77, 10.62, 1.45], [8.63, 10.34, 5.71], [6.36, 7.81, 10.48], [11.9, 5.67, 8.15], [10.3, 7.46, 10.53], [2.14, 6.43, 7.06], [10.92, 0.7, 3.86], [12.42, 2.47, 6.52], [3.44, 12.58, 13.06], [11.64, 1.95, 0.47], [8.22, 2.24, 11.56], [5.61, 6.06, 5.97], [0.63, 2.51, 3.32]]}}, "density": {"method": "The volume that VASP's r²SCAN+rVV10 gave after the learned potential's quench.", "known_error": "It was about 4% under the measured density in 32 chalcogenide glasses and films.", "g_per_cm3": 3.19}, "thermal_conductivity": {"method": "Calculated by the harmonic theory of Allen and Feldman, in r²SCAN+rVV10 without spin, by our plane-wave PAW DFT code. That relaxed the cell's atoms again at its volume, to 0.003 eV/Å, and found its force constants by perturbation theory, at 300 eV and Γ. They were interpolated to 4×4×4 wavevectors, with the long-ranged forces of the Born charges. A mode's diffusivity sums its couplings to the others by the heat flux, and we gave that sum's delta function a Gaussian's standard deviation of 0.59 meV, which is four spacings of the lower half of the modes. The modes have Bose–Einstein statistics, and the structure is frozen at every temperature. Anharmonicity, the long free paths of sound waves, any electrons' heat and a film's interfaces are left out.", "known_error": "It usually reads low, and it failed its check on changes. For about 35 chalcogenide glasses and films at room temperature, it gave a median of about 0.75 of the measured value, and 0.6 to 1.15 for eight in ten. Most bulk selenides read about 0.7, as did Ge₂Sb₂Te₅, the best-measured film, while one laboratory's films and two Te-rich glasses mostly read high. It followed the changes among bulk Ge–Ga–Se glasses, but among like tellurides it did worse than assuming none. Other temperatures are unchecked, and many such glasses soften or crystallise below 600 K.", "at_300_k_w_per_m_k": 0.27, "along_x_y_and_z_at_300_k_w_per_m_k": [0.21, 0.34, 0.26], "by_temperature_w_per_m_k": {"100 K": 0.213, "150 K": 0.241, "200 K": 0.256, "250 K": 0.265, "300 K": 0.27, "400 K": 0.276, "500 K": 0.279, "600 K": 0.28}}, "dielectric_response": {"method": "Perturbation theory in r²SCAN+rVV10 by our DFT code, on one shifted k-point, with the ions' part from the harmonic modes at Γ. One soft mode can dominate that part in a cell.", "known_error": "These weren't checked against measurements, and defect levels in a quenched cell's gap can inflate them. In 99 chalcogenide cells the electronic constant was a median 6% above that of a method in VASP, and the static one 9%.", "electronic_dielectric_constant": 6.57, "static_dielectric_constant": 11.1, "mean_born_charges_e": {"Ge": 2.4, "S": -1.6}}, "run_times": ["r²SCAN+rVV10 relaxation, perturbation theory with a field and Allen–Feldman sums in our DFT code (100 atoms): 611 s on 16 vCPUs (AMD EPYC)."]}